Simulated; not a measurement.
{"formula": "In", "space_group": "P6_3/mmc", "property": "plasma frequency and Fermi velocity", "method": {"name": "r²SCAN", "program": "The DFT code and BoltzTraP2 26.3.1", "known_error": "In our tests on 28 metals, its plasma frequencies missed the measured ones by 13% in the median and were mostly too high, most of all in the magnets Fe and FeSn, at 1.7 and 2.6 times the measured."}, "notes": ["BoltzTraP2 interpolated the bands from 308 irreducible k-points. The sums over the Fermi surface are at 300 K, without spin–orbit coupling. The plasma frequency is Drude's, unscreened. All electrons are taken to have one mean free path λ, which isn't calculated. Correlations that make electrons heavier are left out."], "caution": "The crystal's structure or ground state is in some doubt; see the notes after the results.", "values": {"plasma_frequency_eV": 10.35, "rms_fermi_velocity_1e5_m_per_s": 15.6, "resistivity_times_mean_free_path_1e-16_ohm_m2": 7.35, "lowest_plasma_frequency_eV": 10.05, "highest_plasma_frequency_eV": 10.92, "resistivity_times_mean_free_path_along_best_axis_1e-16_ohm_m2": 6.6, "resistivity_times_mean_free_path_along_worst_axis_1e-16_ohm_m2": 7.8}, "measured": ["Measured on In (I4/mmm): plasma energy 10.9 eV (unrestricted Drude plus two-Lorentz fit)."], "structure": {"cell": {"a": 3.329, "c": 5.51}, "sites": [["In", "2c", "1/3", "2/3", 0.25]], "relaxed_in": "r²SCAN", "starting_structure": "a calculated one from the Open Quantum Materials Database"}, "ground_state": {"method": "r²SCAN", "program": "dft", "energy_above_hull_meV_per_atom": 14, "magnetic_order": "none"}, "notes_on_the_results": {"notes": ["The plasma frequency is 10.05 eV in the ab plane and 10.92 along c, with a root mean square of 10.35. On their own k-mesh, these sums have 0.45 states per eV and atom at the Fermi level.", "The resistivity times λ is 7.80 × 10⁻¹⁶ Ω m² in the ab plane and 6.60 along c, with a harmonic mean of 7.35.", "The remaining notes are on the crystal's structure and ground state.", "Another structure of this formula, a measured one (COD 2100456) in space group I4/mmm, lies 13 meV per atom below the crystal."]}, "run_times": {"this_property": ["r²SCAN single point with band energies, 3 runs (2 atoms, 1,008 k-points): from 5 s (bands at 120 k-points) to 7 s (bands at 320 k-points) on 4 vCPUs (AMD EPYC), summing to 18 s.", "BoltzTraP2, band interpolation and Boltzmann transport, 2 runs (2 atoms, 4 bands): 11 s (120 irreducible k-points) and 11 s (308 irreducible k-points) on 4 vCPUs (AMD EPYC).", "Together these used 2.7 vCPU-minutes."]}}